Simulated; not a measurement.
{"formula": "LiEu2Pd4Si3", "space_group": "P-4m2", "property": "magnetic ground state among collinear orders", "method": {"name": "r²SCAN", "program": "dft", "known_error": "On compounds whose moments are Eu's in our tests, it told rightly whether a magnet has a net moment or is an antiferromagnet in 40 of 65, gave a net moment to 25 of the 51 antiferromagnets, and gave moments to all 6 that have no magnetic order. Its competing phases and elements may have used any of our builds. Put on one zero, their energies agreed within 0.13 meV per atom in nine of ten, but about one magnetic run in fifty ended in another state."}, "notes": ["The moments are spins alone, and a site's is that within a sphere whose radius is about 0.4 of its atom's shortest bond.", "r²SCAN puts Eu's filled 4f levels too high, which narrows the gap of a compound of divalent Eu or closes it, and its volume can be 5% too small. It also binds trivalent Eu too weakly, by about 0.6 eV for each Eu atom beyond its usual error, in our test against measurement.", "r²SCAN can choose the wrong magnetic order in a metal."], "caution": "Some of these results are doubtful; see the notes after them.", "structure": {"cell": {"a": 4.238, "c": 10.002}, "sites": [["Li", "1a", 0, 0, 0], ["Eu", "2g", 0, 0.5, 0.2473], ["Pd", "1c", 0.5, 0.5, 0.5], ["Pd", "1d", 0, 0, 0.5], ["Pd", "2g", 0, 0.5, 0.8697], ["Si", "1b", 0.5, 0.5, 0], ["Si", "2g", 0, 0.5, 0.6266]], "relaxed_in": "r²SCAN", "starting_structure": "a guess, made by putting other elements into another crystal's structure, and relaxing or resizing it with learned potentials"}, "values": {"magnetic_order": "antiferromagnetic", "kind_of_order_is_decided_in_this_method": true, "net_moment_μB_per_formula_unit": 0.0, "site_moments_μB": {"Eu": [6.75, -6.75]}, "list_of_orders": [{"order": "the ground state's order (spins opposed in all of the Eu–Eu pairs at 4.24 Å, half at 5.78 Å and half at 5.88 Å)", "energy_meV_per_magnetic_atom": -6.7}, {"order": "spins opposed in none of the Eu–Eu pairs at 4.24 Å, all at 5.78 Å and all at 5.88 Å", "energy_meV_per_magnetic_atom": -2.3}, {"order": "spins opposed in none of the Eu–Eu pairs at 4.24 Å, all at 5.78 Å and none at 5.88 Å", "energy_meV_per_magnetic_atom": -1.7}, {"order": "spins opposed in half of the Eu–Eu pairs at 4.24 Å, half at 5.78 Å and half at 5.88 Å", "energy_meV_per_magnetic_atom": -1.6}, {"order": "parallel spins", "energy_meV_per_magnetic_atom": 0}]}, "ground_state": {"method": "r²SCAN", "program": "dft", "energy_above_hull_meV_per_atom": 0}, "notes_on_the_results": {"notes": ["By their coarse meshes of k-points, the list's energies can be several meV off.", "Spins are opposed in all of the Eu–Eu pairs at 4.24 Å and in half at 5.78 Å. The spins form alternating (110) layers, 3.0 Å apart.", "This is the lowest state found from seven collinear starts. The list's distances and energies, per Eu, are from rougher runs with fewer k-points, on the structure relaxed from parallel spins. With the full k-points, and relaxed only where that promised a gain, this state lies 5.3 meV per Eu below parallel spins. Relaxing this order promised next to no gain, so its structure is the one to which the parallel start relaxed. The list leaves out further states, from −0.2 up."]}}